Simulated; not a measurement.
{"film": "amorphous InGaZnO₄ of low density (4.75 g/cm³)", "defect": "an added O₂ molecule", "series": "O₂ molecules in amorphous InGaZnO₄ of low density (4.75 g/cm³), from site to site", "method": "Plane-wave PAW DFT in our DFT code, at the one k-point (¼, ¼, ¼) and at the film's own fixed lattice. r²SCAN found the structures, with the middle of a smooth cutoff at 330 eV in the searches and then at 540 eV. HSE06, DD-PBE0 and HISS are single points at those structures, at 510 eV. DD-PBE0 has 1/ε∞ = 0.337 of exact exchange, by the film's calculated ε∞, and HISS is a double range-separated hybrid. An even number of electrons was relaxed without spin, and then tested for a lower magnetic state in r²SCAN, but not in the hybrids. \"HSE06, relaxed\" is no single point, but has each structure converged again in HSE06. At each charge DFT relaxed starting structures about the site. Where a first round of those gave a form of the wanted sort, with an even number of electrons, a learned potential proposed more. The lowest form of that sort was taken, which needn't be the lowest in the cell. Where hops were searched, it then settled, step by step, into any lower minimum that it reaches with its charge kept, either over less than 0.2 eV or, if that minimum is no hop away, by a way no higher than its lowest hop. The film wasn't annealed about it. The two added O stay bonded: as a molecule at 0, a superoxide at −1 and a peroxide at −2. Unlike other even forms, the molecule was relaxed with spin, as a triplet, and has to keep at least 1.4 of its spin of 2 on its own atoms. Two separate added O may lie lower, and so may the charge −4, as two oxide ions. The first starts lay within about 3.5 Å of the chosen O, and were followed wherever they relaxed to. No dispersion correction was added, which would lower a molecule's energy in the film. Its turning and rattling are treated as harmonic vibrations, which is crude in a wide void. A formation energy has the Fermi level at the same method's conduction edge, counts O from ½O₂ at rest, and has Kumagai and Oba's correction for a charge's images. A level (q/q′) is the Fermi level at which those charges' lowest forms tie. Unless they say otherwise, levels are counted from the same method's conduction edge in the perfect cell, with its atoms at rest, so a positive one is in the band. The valence edge is that cell's highest filled level, and a level under it means that the holes would rather be in the band. Two charges' forms may lie at different places, and what is calculated from both then includes the energy of that move. The edges are from a 2×2×2 mesh through Γ. Electrons that spread over more than a quarter of the atoms are the band's, and give no value. Atoms' charges and spins, lengths and harmonic wavenumbers are r²SCAN's, the last with all but the defect's own atoms held. A free energy adds the ideal gases, those atoms' modes and an O₂'s spin states, less the chosen O's three modes for each O of the film that those atoms include or replace, and no other change in the film's vibrations or edges. To see whether the glass itself had relaxed, each of r²SCAN's forms was undone and relaxed, which can miss a gain. A form one hop away wasn't, and may include one. It's the end of a hop that was recorded, and others may end lower. In, Ga and Zn count as bonded to O, F or N within 2.65, 2.35 and 2.5 Å, and to Cl within 0.35 more. Two anions are bonded within 2.1 Å, or 2.3 with Cl. A metal's count of O leaves out an added O₂. Its bond to O is broken or made if it passes that length by 0.15 Å on both sides. Coordinates are in Å from the middle of the defect's anions, or from the O that has most of a lone hole, as are a form's distances to the chosen site and to other forms. The film's change leaves out any atom that is added or taken out, with its bonds.", "film's_making": "The film is modelled by 8 cubic, periodic and stoichiometric cells of 168 atoms, with no surface and no hydrogen of their own. A learned potential cooled each from a melt, at 10 K/ps from 1,900 to 700 K, in a swollen box that it then released, which left it less dense, with wider voids. r²SCAN relaxed the cells to zero pressure, though a cube keeps a shear stress of about 1 GPa, and aged them: it put a vacancy (neutral, and +2) or a proton at each O, or a hydride beside each metal atom, relaxed, undid that and relaxed again, and kept any form that was over 0.04 eV lower with no O–O or metal–metal bond. A wider search can still find lower ones. A sputtered or ALD film isn't made so, and its structure may differ.", "known_errors": "At 30 sites of ten such defects in three compositions, r²SCAN's search was repeated with up to twice the starts and other random shakes. Of their 55 forms, 51 kept their energy within 0.05 eV. The other four differed by 0.3 to 0.5 eV (20 to 35% of r²SCAN's mean gap), two each way, so a search can miss a lower form. In cells four times as large, relaxed again in r²SCAN at the lower cutoff and with no new search, 55 formation energies moved by 0.13 eV, and 39 levels by 0.12 (root mean squares; both about 9% of that gap). Those of charged added O, of two holes and of two trapped electrons moved by up to 0.5. At the same structures, 16 r²SCAN levels differed in VASP by 0.04 eV, and 47 formation energies by 0.08 (root mean squares; 3 and 6% of that gap). From each method's conduction edge, 27 two-electron levels of added O, and of N, F or Cl in an O's place, lay on average 0.60 eV higher in r²SCAN than in the RPA with G₀W₀'s edge, and 0.42 higher in HSE06 (20 and 14% of G₀W₀'s gap). DD-PBE0's and HISS's differed from the RPA's by 2 and 4% of it (root mean squares).", "lab_check": "No energy or level of this defect in an amorphous film was compared with a measurement, so those and their trends with composition are unchecked. We found no sound measured energy of a peroxide of In, Ga or Zn. In crystals, the enthalpies of making Li₂O₂, SrO₂ and BaO₂ from their metals' oxides and O₂ were compared with measured ones, at 298 K and with r²SCAN's harmonic modes. HSE06's were too high by 0.29 eV for each added O (a root mean square; 49% of their size), which misses our bar of 0.2 eV, DD-PBE0's by 49%, HISS's by 41% and r²SCAN's by 27%. HSE06's changes between metals were off by 17% of the measured changes, within our bar of 50%. HSE06's gap of amorphous InGaZnO₄ is 21% under measured ones, and DD-PBE0's and HISS's are 8 to 9% over.", "cell": {"atoms": "In24 Ga24 Zn24 O96", "side_Å": 13.91, "film's_density_g/cm³": 4.75}, "site": "cell 2, site 118, an O that was chosen beside its cell's widest void", "cell's_gap_eV": {"r²SCAN": 1.58, "HSE06": 2.71, "DD-PBE0": 4.26, "HISS": 3.59, "HSE06, relaxed": 2.72}, "calculated_static_permittivity_in_the_correction": 8.0, "charges": [{"charge": "0", "starting_structures": "28", "it_is": "a triplet O₂ molecule", "bonds": ["O–O at 1.206 Å"], "its_anions": [{"atom": "O", "its_metals_(and_how_many_O_each_has)": "none", "Bader_charge_e": 0.04, "spin": 1.02}, {"atom": "O", "its_metals_(and_how_many_O_each_has)": "Zn at 2.45 Å (3 O)", "Bader_charge_e": -0.05, "spin": 0.93}], "from_the_chosen_site_Å": 3.94, "film's_change": {"furthest_move": "Zn by 0.08 Å"}, "atoms_within_3.5_Å_xyz": "O -0.21 0.04 -0.56; O 0.21 -0.04 0.56; Zn -1.14 0.64 2.50; O 0.39 3.05 0.17; O -2.72 -0.15 1.89", "its_own_atoms'_wavenumbers_cm⁻¹": [1606, 144, 86, 65, 53, 25], "formation_energy_eV": {"r²SCAN": -0.19, "HSE06": -0.03, "DD-PBE0": -0.03, "HISS": -0.04}, "to_add_for_a_free_energy_eV": {"against": "0.2 bar of O₂", "100 °C": 0.5, "250 °C": 0.67}}, {"charge": "−1", "starting_structures": "14", "it_is": "a superoxide ion", "bonds": ["O–O at 1.322 Å"], "its_anions": [{"atom": "O", "its_metals_(and_how_many_O_each_has)": "In at 2.53 Å (5 O), In at 2.58 Å (4 O)", "Bader_charge_e": -0.34, "spin": 0.52}, {"atom": "O", "its_metals_(and_how_many_O_each_has)": "Zn at 2.18 Å (3 O), In at 2.26 Å (5 O)", "Bader_charge_e": -0.43, "spin": 0.41}], "from_the_chosen_site_Å": 2.99, "film's_change": {"furthest_move": "O by 1.21 Å", "move_over_0.5_Å": "4 O", "bonds_broken": "1 In–O", "bonds_made": "1 In–O"}, "atoms_within_3.5_Å_xyz": "O -0.56 0.14 0.33; O 0.56 -0.14 -0.33; Zn 1.36 -2.13 -0.73; In 1.15 1.11 -2.11; In -1.40 -2.02 1.35; O -0.99 0.80 -2.54; In -1.75 1.99 -1.01; O 0.12 -2.96 0.38; O 0.10 2.88 -0.88; O -2.69 -1.35 -0.16; O 2.95 1.38 -1.25", "its_own_atoms'_wavenumbers_cm⁻¹": [1170, 427, 250, 205, 180, 158], "highest_filled_Kohn–Sham_level,_where_it's_over_the_valence_edge_and_lies_at_the_defect,_from_the_conduction_edge_eV": {"r²SCAN": -0.96, "HSE06": -2.14, "DD-PBE0": -3.72, "HISS": -3.09, "HSE06, relaxed": -2.0}, "formation_energy_eV": {"r²SCAN": -0.69, "HSE06": -0.62, "DD-PBE0": -1.25, "HISS": -1.08, "HSE06, relaxed": -0.66}, "of_which_the_images'_correction_in_r²SCAN_eV": 0.15, "to_add_for_a_free_energy_eV": {"against": "0.2 bar of O₂", "100 °C": 0.69}}, {"charge": "−2", "starting_structures": "40, of which 4 shared their charge with a band, or had no bond to hold it", "it_is": "a peroxide ion", "bonds": ["O–O at 1.479 Å"], "its_anions": [{"atom": "O", "its_metals_(and_how_many_O_each_has)": "In at 2.25 Å (4 O), In at 2.27 Å (4 O)", "Bader_charge_e": -0.68}, {"atom": "O", "its_metals_(and_how_many_O_each_has)": "Zn at 2.01 Å (3 O), In at 2.15 Å (5 O)", "Bader_charge_e": -0.7}], "from_the_chosen_site_Å": 2.96, "film's_change": {"furthest_move": "O by 1.20 Å", "move_over_0.5_Å": "3 O and 1 In", "bonds_broken": "1 In–O", "bonds_made": "1 In–O"}, "its_own_atoms'_wavenumbers_cm⁻¹": [871, 506, 393, 274, 216, 209], "highest_filled_Kohn–Sham_level,_where_it's_over_the_valence_edge_and_lies_at_the_defect,_from_the_conduction_edge_eV": {"r²SCAN": 0.1, "HSE06": -1.06, "DD-PBE0": -2.64, "HISS": -2.02, "HSE06, relaxed": -0.98}, "formation_energy_eV": {"r²SCAN": -0.5, "HSE06": -0.59, "DD-PBE0": -1.79, "HISS": -1.36, "HSE06, relaxed": -0.66}, "of_which_the_images'_correction_in_r²SCAN_eV": 0.63, "to_add_for_a_free_energy_eV": {"against": "0.2 bar of O₂", "100 °C": 0.74}}], "between_the_charges'_forms_in_r²SCAN_Å": {"0 and −1": 6.0, "0 and −2": 5.9, "−1 and −2": 0.1}, "levels_from_the_conduction_edge_eV": {"(0/−2)": {"r²SCAN": -0.16, "HSE06": -0.28, "DD-PBE0": -0.88, "HISS": -0.66}, "(0/−1)": {"r²SCAN": -0.5, "HSE06": -0.59, "DD-PBE0": -1.22, "HISS": -1.04}, "(−1/−2)": {"r²SCAN": 0.19, "HSE06": 0.03, "DD-PBE0": -0.55, "HISS": -0.28, "HSE06, relaxed": 0.0}}, "correlation_energy_U,_the_second_electron's_level_less_the_first's_eV": {"r²SCAN": 0.69, "HSE06": 0.61, "DD-PBE0": 0.67, "HISS": 0.76}, "stablest_of_these_charges_at_the_conduction_edge,_before_any_hop": {"r²SCAN": "−1", "HSE06": "−1", "DD-PBE0": "−2", "HISS": "−2"}, "those_methods_agree_on_it": false, "notes": ["At charge 0, relaxing in HSE06 led to another structure, with a move of 1.3 Å, so that has no value.", "At charge −1, the film doesn't go back once the defect is undone, but in r²SCAN stays 0.06 eV over where it began.", "At charge −2, in r²SCAN, the highest filled level lies over the conduction edge or within 0.3 eV of it, so in a larger cell the band may take its electrons.", "At charge −2, the film doesn't go back once the defect is undone, but in r²SCAN stays 0.06 eV over where it began."], "note_on_the_runs": "A run of rough relaxations has up to four, with the time of all and the steps of the longest.", "run_times": ["rough r²SCAN relaxations of a search, in our DFT code, 7 runs (170 atoms): 1,054 to 2,429 s each on 8 vCPUs (AMD EPYC, Intel Xeon).", "rough r²SCAN relaxations of a search, in our DFT code, 29 runs (168 to 170 atoms): 79 to 4,041 s each on 4 vCPUs (AMD EPYC, Intel Xeon).", "relaxations with a learned potential, and not DFT, 2 runs (170 atoms): 5 to 6 s each on one shared H100.", "r²SCAN relaxation and single point, in our DFT code (170 atoms): 853 s on 16 vCPUs (Intel Xeon).", "single points in HSE06, DD-PBE0, HISS, with the search for lower states, in our DFT code, 3 runs (170 atoms): 51 to 239 s each on one H100.", "HSE06 relaxation and single point, in our DFT code, 3 runs (170 atoms): 24 to 98 s each on one H100.", "r²SCAN force constants by finite differences, in our DFT code, 4 runs (168 to 170 atoms): 611 to 2,721 s each on 8 vCPUs (AMD EPYC, Intel Xeon).", "r²SCAN relaxation and single point, in our DFT code, 4 runs (168 to 170 atoms): 256 to 760 s each on 8 vCPUs (AMD EPYC, Intel Xeon).", "the molecule O₂ in each method, in our DFT code (2 atoms): 75 s on one H200.", "rough r²SCAN relaxations of a search, in our DFT code (168 atoms): 14 s on one H200.", "r²SCAN relaxation and single point, in our DFT code (168 atoms): 16 s on one H200.", "single points in HSE06, DD-PBE0, HISS, with the search for lower states, in our DFT code (168 atoms): 40 s on one H200.", "HSE06 relaxation and single point, in our DFT code (168 atoms): 22 s on one H200.", "single points in r²SCAN, HSE06, DD-PBE0, HISS, with the search for lower states, in our DFT code (168 atoms): 138 s on one H200.", "single points in HSE06, with the search for lower states, in our DFT code (168 atoms): 42 s on one H200."]}